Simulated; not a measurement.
{"formula": "Pd5Pt4", "space_group": "I4/mmm", "property": "magnetic ground state among collinear orders", "method": {"name": "r²SCAN", "program": "dft", "known_error": "On metals with no moment on V to Ni or in an f shell in our tests, it told rightly whether a magnet has a net moment or is an antiferromagnet in 4 of 7, gave moments to 7 of 18 that have no magnetic order, and made weak magnets' moments several times too large. Its competing phases and elements may have used any of our builds. Put on one zero, their energies agreed within 0.13 meV per atom in nine of ten, but about one magnetic run in fifty ended in another state."}, "notes": ["The values leave out spin–orbit coupling."], "values": {"magnetic_order": "none", "kind_of_order_is_decided_in_this_method": true, "net_moment_μB_per_formula_unit": 0.0}, "structure": {"cell": {"a": 9.976, "c": 2.753}, "sites": [["Pd", "2a", 0, 0, 0], ["Pd", "8h", 0.3341, 0.3341, 0], ["Pt", "8i", 0.3317, 0, 0]], "relaxed_in": "r²SCAN", "starting_structure": "a calculated one from the Alexandria database"}, "ground_state": {"method": "r²SCAN", "program": "dft", "energy_above_hull_meV_per_atom": 52}, "notes_on_the_results": {"notes": ["No lower state came from starting with parallel or opposed spins. The first, coarse run had moments, which died in the relaxation."]}}